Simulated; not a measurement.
{"formula": "KVO2(SeO4)·H2O", "space_group": "P2_1/c", "property": "a calculation that gave no result", "of": {"calculation": "Bader's analysis"}, "method": {"name": "Bader's analysis, for the crystal as relaxed in r²SCAN", "program": "dft"}, "notes": ["The remaining notes are on the crystal's structure and ground state.", "In a chromate or an alkali metal's vanadate, the gap in r²SCAN can be too wide, as four were by 15 to 23% in our tests."], "structure": {"cell": {"a": 7.375, "b": 10.554, "c": 10.266, "beta": 131.83}, "sites": [["K", "4e", 0.1652, 0.0718, 0.2425], ["V", "4e", 0.4205, 0.0889, 0.7526], ["H", "4e", 0.0582, 0.618, 0.0279], ["H", "4e", 0.0501, 0.6657, 0.8791], ["Se", "4e", 0.3999, 0.6978, 0.3616], ["O", "4e", 0.0462, 0.1571, 0.587], ["O", "4e", 0.1885, 0.7024, 0.8002], ["O", "4e", 0.2587, 0.5588, 0.268], ["O", "4e", 0.3017, 0.5485, 0.582], ["O", "4e", 0.3705, 0.0374, 0.5825], ["O", "4e", 0.3807, 0.1866, 0.9259], ["O", "4e", 0.4816, 0.2319, 0.2273]], "relaxed_in": "r²SCAN", "starting_structure": "a calculated one from the Materials Project"}, "ground_state": {"method": "r²SCAN", "program": "dft", "energy_above_hull_meV_per_atom": 8, "magnetic_order": "none"}, "notes_on_the_results": {"notes": ["The DFT code has no result, since this run didn't finish."]}, "run_times": {"this_calculation": ["r²SCAN single point with Bader charges, stopped by an error, 3 runs (48 atoms, 72 k-points): 6.3 to 10 min each on 16 vCPUs (AMD EPYC), summing to 23 min."]}}